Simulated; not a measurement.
{"series": "The resistivity of foreign atoms on the Pt site of Pt2Al3", "what_changes": "the foreign element", "about": "These values are gathered from the members' own records, and the series may have further members that aren't given here. A pair of members is compared in the methods that have both. The methods disagree on it if two put it in opposite orders, each by more than any stated margin, and it's otherwise too close to tell if one is within that margin. Signs are counted likewise. A percentage is null where the mean size is within the margin. Agreement between methods doesn't show that they're right.", "quantities": [{"quantity": "the added resistivity in the dilute limit, in µΩ·cm per at.%, as a mean over directions", "methods_and_checks": ["The cold residual resistivity of a lone relaxed defect, by plane-wave PAW DFT, with no spin–orbit coupling. This method passed its lab check on elemental metals. The main method differed from the measured residual resistivities of 67 solutes and vacancies, in 12 elemental metals, by 30% on average, where our limit for passing is 35%. The 6 vacancies were off by a factor of 1.6 on average (5 too high), and the 12 solutes in cobalt by a factor of 1.6 on average (11 too low). The worst was a magnetic solute, too low by a factor of 4.9 in r²SCAN, but within a quarter in three other functionals. The main method differed from 6 less certain values, among them Ru's only two, by a factor of 2.3 on average. We found no measurement for Rh, Ir or a compound."], "members": [{"member": "C bound to a vacancy on the Pt site", "r²SCAN": 52.9, "PBEsol": 51.4, "RPBE": 51.0, "LAK": 53.5}, {"member": "N bound to a vacancy on the Pt site", "r²SCAN": 34.3, "PBEsol": 33.2, "RPBE": 33.1, "LAK": 34.9}, {"member": "O bound to a vacancy on the Pt site", "r²SCAN": 26.6, "PBEsol": 25.9, "RPBE": 25.7, "LAK": 27.0}, {"member": "Cl bound to a vacancy on the Pt site", "r²SCAN": 35.0, "PBEsol": 34.3, "RPBE": 33.6, "LAK": 35.4}], "agreement": {"margin": 0.1, "all methods": {"on_each_member's_sign": {"agree": 4, "disagree": 0}, "on_each_pair's_order": {"agree": 6, "disagree": 0}}, "PBEsol against r²SCAN": {"on_each_member's_sign": {"agree": 4, "disagree": 0}, "on_each_pair's_order": {"agree": 6, "disagree": 0}, "mean_difference": -1.0, "mean_absolute_difference_as_percent_of_the_mean_size": 2.7, "mean_absolute_difference_in_changes_between_members_as_percent_of_their_mean_size": 3.5}, "RPBE against r²SCAN": {"on_each_member's_sign": {"agree": 4, "disagree": 0}, "on_each_pair's_order": {"agree": 6, "disagree": 0}, "mean_difference": -1.35, "mean_absolute_difference_as_percent_of_the_mean_size": 3.6, "mean_absolute_difference_in_changes_between_members_as_percent_of_their_mean_size": 4.0}, "LAK against r²SCAN": {"on_each_member's_sign": {"agree": 4, "disagree": 0}, "on_each_pair's_order": {"agree": 6, "disagree": 0}, "mean_difference": 0.5, "mean_absolute_difference_as_percent_of_the_mean_size": 1.3, "mean_absolute_difference_in_changes_between_members_as_percent_of_their_mean_size": 1.0}}}]}